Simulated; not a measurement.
{"formula": "Y3MgRuIr2Zn2", "space_group": "Amm2", "property": "surface energy and work function", "of": {"face": "(0 1 1)", "terminations": ["half a plane of Mg, with YRuZn at 1.54 Å beneath it as cut", "half a plane of Mg, with Ir at 0.55 Å beneath it as cut"]}, "method": {"name": "r²SCAN on a slab", "program": "dft", "known_error": "In our r²SCAN tests on four faces of Fe and Ni, work functions were 0.25 to 1.0 eV too low, and Fe's mean surface energy matched measurement; other magnets' are untested."}, "notes": ["The slab was started in the crystal's magnetic order, and no other was tried at the face.", "The surface stress is rough: in our test on one face of a metal, it went from 0.8 to 1.9 N/m with the mesh and the thickness.", "The cut leaves half of one plane on each side, and a face that ends in a whole plane can have very different values.", "The slab's two sides differ, so its energy and stress are their means, and any pair of numbers is in the order of the terminations.", "The slab is bare and stoichiometric. A learned potential (PET-OMat) chose its cut and starting positions, from which r²SCAN relaxed it, with its middle held. A reconstruction may have been missed, and no other thickness was tried.", "The values leave out spin–orbit coupling."], "caution": "The crystal's structure or ground state is in some doubt; see the notes after the results.", "structure": {"cell": {"a": 3.899, "b": 12.443, "c": 7.163}, "sites": [["Y", "2a", 0, 0, 0], ["Y", "4d", 0, 0.2087, 0.3997], ["Mg", "2b", 0.5, 0, 0.3594], ["Ru", "2a", 0, 0, 0.617], ["Ir", "4e", 0.5, 0.1673, 0.1042], ["Zn", "4e", 0.5, 0.1247, 0.7229]], "relaxed_in": "r²SCAN", "starting_structure": "a calculated one from the Open Quantum Materials Database", "slab": {"atoms": 36, "thickness_A": 12.4, "surface_cell": {"a": 3.9, "b": 14.36, "gamma": 90.0}}}, "values": {"mean_surface_energy_J_per_m2": 1.4, "work_function_eV": [3.33, 3.61], "mean_tensile_surface_stress_averaged_over_directions_N_per_m": 1.2, "outer_atoms_move_out_from_slab_middle_A": [{"Mg": 0.21}, {"Mg": 0.04}]}, "ground_state": {"method": "r²SCAN", "program": "dft", "energy_above_hull_meV_per_atom": 37, "magnetic_order": "antiferromagnetic", "kind_of_order_is_decided_in_this_method": false}, "notes_on_the_results": {"notes": ["The cut breaks 10.7 Y–Mg (3.23 to 3.26 Å), 7.1 Y–Ir (2.92 Å), 7.1 Y–Zn (3.20 Å), 3.6 Ir–Zn (2.72 Å), 3.6 Mg–Ir (2.77 Å), 3.6 Mg–Ru (2.68 Å), 3.6 Mg–Zn (3.03 Å) and 3.6 Y–Ru (3.03 Å) bonds per nm², for the two new faces together.", "Another cut of this face gives 1.39 J/m², as the mean of its two sides.", "The remaining notes are on the crystal's structure and ground state.", "The magnetic order is undecided, since the lowest states are too close to rank with confidence. DFT often gives a metal weak moments that the real one lacks, so this one's may not be real."]}, "run_times": {"this_property": ["The learned potential PET-OMat, first guess at the structure, which DFT may not use (18 atoms): 8 s on 4 vCPUs (AMD EPYC).", "The learned potential PET-OMat, screening and relaxations of candidate slabs, 3 runs (at most 96 atoms): from 37 s (1 face) to 3.5 min (12 faces) on 16 vCPUs (AMD EPYC), summing to 5.7 min.", "r²SCAN relaxation in a fixed cell, 5 runs (spin-polarised, cell with vacuum): from 2.0 min (18 atoms, 60 k-points, 5 steps) to 21 min (72 atoms, 20 k-points, 5 steps) on 16 vCPUs (Intel Xeon), summing to 34 min.", "r²SCAN single point, 10 runs (spin-polarised): from 1.8 min (18 atoms, 112 k-points, cell with vacuum) to 29 min (72 atoms, 42 k-points, cell with vacuum) on 16 vCPUs, summing to 57 min.", "Together these used 26 vCPU-hours.", "These runs were for 5 cuts of its faces together."]}}